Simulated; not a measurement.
{"material": "amorphous SiO₂/largely crystalline HfO₂ with an oxide layer of 50% Nb and 50% Zr, at 10.9×10¹⁴ cations/cm²", "family": "thinner and thicker dipole layers between amorphous silica and largely crystalline hafnia", "design": {"dopant": "Zr", "codopant": "Nb", "share": 50, "cations": 12}, "added_cations_1e14_per_cm2": {"Nb": 5.44, "Zr": 5.44}, "method": "Learned potentials made this structure. NEP89 quenched the two films, and PET-MAD relaxed them, and then, with every mass set to 25 u, melted the middle of the stack at 5000 K, held it at 3200 K for 4.5 ps, cooled it to 1400 K in 9 ps and then to 100 K, and relaxed it. r²SCAN at 500 eV (PAW, Γ point, dipole correction) then relaxed it for up to 12 steps, towards 0.12 eV/Å. Atoms tagged 0 stayed where the potentials put them, and those tagged 2 moved as one body. The undoped stacks' and crystalline oxides' values were calculated beforehand in the DFT code, with the same PAW files. A threshold shift is the vacuum step of a blank, which is the same stack with a layer of HfO₂, less this stack's. The blank's layer has as many cations as this one. What HSE06 adds to the blank is taken from a blank with eight. No cell was tested for whether bonds still join the silica to the hafnia.", "check_against_measurements": "At this dose the method failed its check. With La, Al and Y, mean shifts from the blank were 0.37 V off, where predicting no shift gives 0.29, though the three came out in the measured order. From the stack with no layer, which wasn't the check's zero, they were 0.20 V off. The measured values were interpolated or scaled from other doses, and the other elements and quantities are unchecked at this one. No measured shift was compared for Nb. No measured shift was compared for Zr.", "limits": "There is no silicon channel, gate metal or fixed charge, and the layer was put at the interface by hand. The potentials have no explicit long-range electrostatics. PET-MAD's energies favour large dipoles more than r²SCAN's do, so it probably exaggerates differences between layers. The slab's free faces can set its gap. The melt's height is fixed by an assumed volume for each oxide, which the added thickness mostly repeats.", "note": "This is one small glass. Its step scatters from glass to glass by 0.6 to 1.2 V, depending on the layer, so only the mean of many is a prediction. A state's shares are as the DFT code divides it among the atoms, and another division would give other shares.", "zero_of_the_shifts": "The blank only adds HfO₂ to HfO₂, which should shift nothing, yet its vacuum step lies 0.41 ± 0.05 V from that of the stack with no layer, for an unknown cause. So the zero of these shifts is unsure by about that much, and those from the blank were mostly more negative than the measured ones. This layer's mean shift is negative from the blank and positive from the stack with no layer, so the calculation doesn't show which way it moves a threshold.", "threshold_shift_of_all_cells_V": {"mean": -0.252, "standard_error": 0.07, "cells": 127, "mean_from_the_stack_with_no_layer": 0.148}, "r2SCAN": {"vacuum_step_hafnia_less_silica_eV": -1.067, "slab_gap_eV": 3.356, "highest_filled_state_shares": {"O": 0.95, "Si": 0.01, "Hf": 0.0, "Nb": 0.02, "Zr": 0.02}, "lowest_empty_state_shares": {"O": 0.31, "Si": 0.01, "Hf": 0.02, "Nb": 0.64, "Zr": 0.02}, "threshold_shift_V": -0.811, "largest_force_left_eV_per_angstrom": 0.097, "dopants": {"Nb": {"effective_coordination_number": 4.81, "oxygen_bond_angstrom": 1.924, "share_of_its_oxygens_on_Si": 0.23, "share_of_its_oxygens_on_Hf": 0.27}, "Zr": {"effective_coordination_number": 5.21, "oxygen_bond_angstrom": 2.076, "share_of_its_oxygens_on_Si": 0.17, "share_of_its_oxygens_on_Hf": 0.55}}, "Si_O_Si_bridges": 43, "oxygens_on_one_Si": 10, "O_O_bonds": 0}, "structure_from_the_learned_potentials": {"cell_angstrom": [10.5, 10.5, 31.0], "elements": "O O O O O O Si O O O O Si O Si O O O O O O Si Si O O O Si O O Si Si O O Si O O O Si Si O O O Si O Si O Si O O O O O Si Si Si O O Si Si O Si O Si O Si O O O Si O O O Si O O O Hf O O O Hf Hf Hf O O O Hf Hf O O O O O O O O O O O Hf O O Hf O Hf O Hf O O Hf Hf O O Hf O O Hf Hf Hf O O O O O Hf Hf Hf O O O O O O Hf O O O Hf Hf O O Hf Hf O O O Nb Zr Zr O O O Nb O O O O O O Nb O O Nb O O Zr O O O Zr O O O O O O O Nb O Nb Zr O Zr O", "tags": "100011010110110101000100011010111101001101001011100110001101101100100010121122221211212212122221111112212112212121122112222121111212211211122212111111111111111111111111111111111111111", "positions_angstrom": [[0.932, 8.02, 12.925], [0.661, 9.747, 8.251], [6.392, 0.08, 5.986], [7.056, 6.276, 7.876], [0.93, 9.344, 15.217], [6.658, 4.382, 9.911], [3.548, 4.322, 8.498], [10.39, 5.972, 14.781], [1.014, 5.761, 5.628], [1.222, 9.438, 10.722], [5.251, 6.425, 11.414], [2.032, 4.522, 5.927], [6.959, 0.207, 13.425], [6.916, 9.703, 10.024], [0.21, 8.219, 6.133], [8.61, 2.216, 9.494], [8.786, 9.761, 6.976], [3.56, 5.451, 9.641], [6.623, 9.384, 8.4], [3.448, 2.837, 9.145], [7.683, 5.137, 8.807], [5.647, 10.346, 12.555], [4.848, 4.446, 7.528], [6.923, 8.059, 6.051], [3.56, 4.6, 5.275], [10.385, 5.732, 9.543], [4.749, 3.373, 11.655], [0.083, 6.417, 8.039], [1.483, 10.435, 9.464], [8.781, 2.547, 8.0], [7.037, 8.208, 10.631], [1.999, 2.89, 11.579], [1.374, 7.936, 11.358], [2.947, 7.585, 11.164], [0.452, 0.403, 5.873], [9.875, 2.119, 11.628], [10.4, 6.648, 6.429], [6.131, 1.59, 6.553], [0.371, 4.161, 9.924], [5.323, 8.746, 12.616], [1.228, 3.154, 5.478], [0.652, 2.714, 10.709], [7.602, 1.926, 7.113], [0.953, 1.858, 6.439], [0.579, 6.769, 10.568], [5.069, 4.354, 5.922], [8.794, 5.789, 9.804], [5.777, 0.02, 10.887], [7.163, 2.326, 11.562], [2.431, 1.623, 7.048], [10.278, 2.245, 7.493], [4.823, 8.503, 15.726], [8.46, 1.616, 10.946], [3.51, 1.493, 8.241], [5.62, 2.829, 5.602], [5.017, 1.381, 7.707], [6.235, 7.626, 11.901], [6.357, 3.744, 11.433], [8.871, 6.285, 5.943], [3.695, 6.167, 11.085], [0.923, 1.427, 9.752], [7.275, 6.494, 6.284], [7.241, 7.106, 13.038], [3.26, 3.597, 12.298], [2.263, 4.556, 7.539], [8.531, 4.134, 7.868], [8.284, 0.01, 10.586], [10.399, 9.663, 6.805], [6.222, 5.468, 5.529], [3.064, 0.186, 9.05], [0.915, 10.304, 17.97], [7.186, 9.444, 6.865], [1.96, 6.582, 20.084], [4.019, 10.158, 25.713], [3.749, 3.911, 21.71], [9.211, 7.946, 21.572], [9.255, 2.511, 23.711], [7.515, 7.718, 25.667], [7.521, 10.16, 25.715], [5.766, 3.759, 25.295], [5.75, 7.417, 21.387], [7.517, 1.1, 24.19], [9.488, 9.088, 19.68], [0.458, 3.752, 21.96], [4.016, 2.465, 25.662], [2.142, 2.648, 21.47], [4.021, 6.345, 24.189], [9.268, 10.481, 23.901], [5.672, 7.215, 15.282], [4.015, 4.908, 25.721], [4.618, 9.174, 21.368], [2.261, 2.505, 23.71], [0.521, 4.905, 25.725], [9.263, 7.759, 23.71], [5.77, 10.482, 23.898], [5.828, 2.029, 20.143], [7.63, 3.834, 21.71], [4.942, 2.994, 16.247], [3.702, 5.331, 20.117], [7.488, 1.242, 22.096], [0.462, 1.219, 21.937], [5.77, 9.01, 25.287], [5.764, 2.508, 23.707], [7.677, 8.814, 18.894], [7.516, 4.91, 25.725], [9.212, 2.535, 21.55], [0.443, 9.071, 21.745], [0.511, 2.463, 25.666], [9.265, 3.76, 25.3], [5.932, 0.208, 21.204], [5.769, 5.229, 23.905], [5.697, 5.205, 20.878], [7.518, 6.348, 24.195], [4.261, 1.354, 22.047], [4.377, 7.303, 19.678], [2.272, 9.007, 25.288], [0.522, 6.342, 24.192], [10.123, 9.116, 16.886], [0.576, 7.305, 16.77], [2.277, 7.754, 23.703], [7.51, 2.466, 25.668], [4.025, 7.716, 25.661], [9.269, 5.233, 23.913], [2.215, 7.931, 21.56], [4.018, 1.096, 24.188], [0.47, 5.238, 20.57], [2.021, 4.089, 19.969], [9.45, 3.901, 19.92], [0.521, 6.59, 22.126], [0.526, 7.713, 25.659], [7.357, 9.044, 21.222], [2.269, 5.227, 23.902], [9.269, 9.011, 25.293], [4.447, 4.236, 18.648], [7.215, 3.939, 18.645], [0.519, 10.154, 25.718], [5.639, 3.225, 21.766], [0.489, 10.454, 20.173], [3.878, 6.644, 22.074], [2.266, 10.479, 23.899], [0.517, 1.095, 24.192], [2.267, 3.758, 25.295], [1.419, 0.402, 13.214], [5.77, 7.757, 23.703], [2.629, 0.842, 15.857], [2.093, 1.531, 17.723], [5.587, 2.749, 18.139], [7.591, 0.226, 15.486], [9.631, 4.578, 17.453], [7.798, 5.395, 15.556], [4.293, 0.506, 13.219], [8.994, 2.679, 18.195], [4.956, 4.858, 14.489], [10.494, 2.11, 17.413], [5.769, 9.823, 15.715], [3.831, 1.06, 18.238], [2.356, 3.199, 16.903], [8.334, 10.024, 17.366], [3.531, 3.973, 15.478], [8.68, 7.512, 17.446], [2.699, 5.705, 15.512], [6.546, 5.776, 14.248], [9.381, 6.471, 20.174], [9.251, 1.416, 19.755], [7.677, 5.243, 20.129], [6.886, 7.087, 19.534], [7.575, 1.949, 17.112], [6.861, 4.582, 12.716], [4.059, 9.16, 19.027], [8.92, 9.064, 15.095], [3.435, 8.624, 14.737], [9.279, 1.007, 14.569], [3.012, 5.213, 12.212], [5.976, 9.959, 19.206], [4.124, 8.472, 17.193], [1.718, 1.586, 19.714], [9.413, 6.03, 16.419], [3.056, 3.119, 13.857], [2.809, 10.456, 14.302], [10.128, 10.023, 13.742], [7.588, 6.598, 22.086], [1.485, 7.168, 14.914], [2.305, 9.396, 20.086]]}, "structure_after_r2SCAN": {"cell_angstrom": [10.5, 10.5, 31.0], "elements": "O O O O O O Si O O O O Si O Si O O O O O O Si Si O O O Si O O Si Si O O Si O O O Si Si O O O Si O Si O Si O O O O O Si Si Si O O Si Si O Si O Si O Si O O O Si O O O Si O O O Hf O O O Hf Hf Hf O O O Hf Hf O O O O O O O O O O O Hf O O Hf O Hf O Hf O O Hf Hf O O Hf O O Hf Hf Hf O O O O O Hf Hf Hf O O O O O O Hf O O O Hf Hf O O Hf Hf O O O Nb Zr Zr O O O Nb O O O O O O Nb O O Nb O O Zr O O O Zr O O O O O O O Nb O Nb Zr O Zr O", "tags": "100011010110110101000100011010111101001101001011100110001101101100100010121122221211212212122221111112212112212121122112222121111212211211122212111111111111111111111111111111111111111", "positions_angstrom": [[1.127, 7.902, 12.787], [0.661, 9.747, 8.251], [6.392, 0.08, 5.986], [7.056, 6.276, 7.876], [1.089, 9.191, 14.929], [6.649, 4.347, 9.845], [3.548, 4.322, 8.498], [10.793, 5.712, 14.52], [1.014, 5.761, 5.628], [1.224, 9.369, 10.657], [5.392, 6.402, 11.312], [2.032, 4.522, 5.927], [6.96, 0.25, 13.281], [7.005, 9.663, 9.992], [0.21, 8.219, 6.133], [8.635, 2.14, 9.47], [8.786, 9.761, 6.976], [3.588, 5.428, 9.645], [6.623, 9.384, 8.4], [3.448, 2.837, 9.145], [7.683, 5.137, 8.807], [5.693, 10.271, 12.428], [4.848, 4.446, 7.528], [6.923, 8.059, 6.051], [3.56, 4.6, 5.275], [10.391, 5.692, 9.515], [4.722, 3.39, 11.559], [0.083, 6.417, 8.039], [1.489, 10.435, 9.46], [8.781, 2.547, 8.0], [7.217, 8.169, 10.567], [1.975, 3.042, 11.618], [1.501, 7.865, 11.222], [3.086, 7.615, 10.992], [0.452, 0.403, 5.873], [9.854, 2.19, 11.62], [10.4, 6.648, 6.429], [6.131, 1.59, 6.553], [0.356, 4.125, 9.862], [5.552, 8.653, 12.568], [1.228, 3.154, 5.478], [0.657, 2.741, 10.733], [7.602, 1.926, 7.113], [0.953, 1.858, 6.439], [0.682, 6.683, 10.506], [5.069, 4.354, 5.922], [8.802, 5.775, 9.808], [5.801, -0.073, 10.777], [7.109, 2.256, 11.451], [2.431, 1.623, 7.048], [10.278, 2.245, 7.493], [4.946, 8.324, 15.399], [8.478, 1.601, 10.944], [3.51, 1.493, 8.241], [5.62, 2.829, 5.602], [5.017, 1.381, 7.707], [6.446, 7.533, 11.833], [6.329, 3.678, 11.334], [8.871, 6.285, 5.943], [3.825, 6.189, 11.043], [0.954, 1.417, 9.824], [7.275, 6.494, 6.284], [7.474, 6.932, 12.889], [3.294, 3.669, 12.311], [2.263, 4.556, 7.539], [8.531, 4.134, 7.868], [8.347, -0.02, 10.62], [10.399, 9.663, 6.805], [6.222, 5.468, 5.529], [3.064, 0.186, 9.05], [1.053, 10.011, 17.681], [7.186, 9.444, 6.865], [2.198, 6.261, 19.618], [4.232, 9.826, 25.27], [3.991, 3.617, 21.218], [9.429, 7.622, 21.152], [9.469, 2.179, 23.268], [7.729, 7.386, 25.224], [7.734, 9.828, 25.272], [5.98, 3.427, 24.852], [5.939, 7.119, 20.939], [7.731, 0.768, 23.747], [9.654, 8.818, 19.363], [0.694, 3.448, 21.509], [4.23, 2.133, 25.219], [2.383, 2.37, 21.067], [4.235, 6.013, 23.746], [9.482, 10.149, 23.458], [5.812, 7.033, 14.997], [4.229, 4.576, 25.278], [4.814, 8.872, 20.964], [2.475, 2.173, 23.267], [0.735, 4.573, 25.282], [9.477, 7.427, 23.266], [5.984, 10.15, 23.455], [6.018, 1.782, 19.647], [7.847, 3.538, 21.279], [5.022, 2.27, 15.991], [3.956, 5.028, 19.54], [7.674, 0.95, 21.638], [0.637, 0.898, 21.555], [5.984, 8.678, 24.844], [5.977, 2.176, 23.264], [7.868, 8.532, 18.511], [7.73, 4.578, 25.282], [9.43, 2.238, 21.134], [0.667, 8.716, 21.376], [0.725, 2.131, 25.222], [9.479, 3.428, 24.856], [6.122, -0.101, 20.764], [5.983, 4.897, 23.462], [5.906, 4.846, 20.333], [7.732, 6.016, 23.752], [4.487, 1.053, 21.59], [4.59, 7.011, 19.265], [2.485, 8.675, 24.845], [0.735, 6.01, 23.75], [10.29, 8.886, 16.54], [0.886, 7.116, 16.496], [2.491, 7.422, 23.26], [7.724, 2.134, 25.225], [4.239, 7.384, 25.218], [9.483, 4.901, 23.47], [2.46, 7.575, 21.128], [4.231, 0.764, 23.744], [0.722, 4.921, 20.102], [2.285, 3.773, 19.509], [9.666, 3.594, 19.516], [0.762, 6.24, 21.678], [0.74, 7.381, 25.216], [7.53, 8.731, 20.815], [2.483, 4.895, 23.46], [9.482, 8.679, 24.85], [4.673, 4.129, 17.862], [7.524, 3.769, 18.126], [0.733, 9.822, 25.275], [5.868, 2.923, 21.33], [0.698, 10.108, 19.845], [4.108, 6.306, 21.64], [2.48, 10.147, 23.456], [0.73, 0.763, 23.749], [2.481, 3.426, 24.852], [1.449, 0.33, 12.953], [5.984, 7.425, 23.26], [2.72, 0.667, 15.556], [2.239, 1.197, 17.433], [5.952, 2.541, 17.7], [7.731, 0.068, 15.216], [10.084, 4.297, 17.167], [8.2, 5.239, 15.308], [4.284, 0.373, 12.976], [9.272, 2.419, 17.811], [5.474, 4.483, 14.87], [10.659, 1.747, 16.933], [5.928, 9.595, 15.498], [3.871, 0.481, 17.962], [2.507, 2.939, 16.808], [8.54, 9.811, 17.069], [3.836, 3.746, 15.585], [8.976, 7.272, 17.1], [3.06, 5.537, 15.408], [6.793, 5.602, 14.172], [9.628, 6.171, 19.741], [9.462, 1.148, 19.333], [7.92, 4.973, 19.715], [7.105, 6.79, 19.11], [7.768, 1.723, 16.73], [6.882, 4.473, 12.615], [4.214, 8.923, 18.601], [9.045, 8.867, 14.782], [3.596, 8.443, 14.378], [9.37, 0.795, 14.201], [3.157, 5.319, 12.26], [6.158, 9.657, 18.795], [4.145, 8.168, 16.801], [1.869, 1.295, 19.389], [9.833, 5.769, 16.146], [3.253, 3.181, 13.854], [2.809, 10.269, 14.017], [10.242, 9.788, 13.435], [7.793, 6.267, 21.634], [1.865, 6.944, 14.712], [2.497, 9.077, 19.728]]}, "run_times": ["melt and quench of 2 cells with the learned potential PET-MAD, 64 runs (183 atoms): 2,606 to 5,944 s each on 4 vCPUs (AMD EPYC, Intel Xeon).", "r²SCAN relaxation, 127 runs (183 atoms): 111 to 763 s each on 16 vCPUs (AMD EPYC, Intel Xeon).", "HSE06 single point, 4 runs (183 atoms): 611 to 882 s each on 16 vCPUs (AMD EPYC, Intel Xeon)."]}